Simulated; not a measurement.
{"formula": "La12Co6Sn", "space_group": "Im-3", "property": "Mössbauer parameters", "of": {"nucleus": "119Sn"}, "method": {"name": "r²SCAN", "program": "dft", "known_error": "In our tests its isomer shifts missed 27 measured ones by 0.12 mm/s on average, and its splittings were typically a quarter off, and too large for tin(II)."}, "notes": ["The parameters are for atoms at rest. Velocities are for the γ ray of 23.87 keV. The splitting has the sign of eQVzz, for the excited level's tabulated quadrupole moment Q of −132 mb (Stone, IAEA, INDC(NDS)-0833, 2021).", "The hyperfine field rests on the calculated magnetic order, leaves out its orbital and dipolar parts, and isn't given as a value. At Sb in Pd₂MnSb it was 15% too large (Phys. Rev. C 13, OSTI 7362589).", "The isomer shift is against CaSnO₃ or SnO₂, from the density at the nucleus by a straight line that is fitted to the measured shifts of 27 sites. How well it ranks similar crystals hasn't been tested.", "Spin–orbit coupling is left out, which can move the gradients at and beside Sn. In our tests it moved some heavy elements' by next to nothing, and Bi's in Bi₂Se₃ by over half.", "The gradients are those of the magnetic state, whose order, uneven filling of the orbitals or slight distortion can give a site a gradient or an asymmetry that the structure's symmetry forbids.", "Where the asymmetry is near 1, the signs and Vzz's axis say little.", "The remaining notes are on the crystal's structure and ground state.", "r²SCAN puts the magnetic metals Cr, Fe and Co too low in energy beside many of their compounds, so one that has been made can seem unstable, most of all where that element is among its competing phases.", "r²SCAN can give a metal moments that are too large, or that the real one lacks, and can choose the wrong order."], "caution": "The crystal's structure or ground state is in some doubt; see the notes after the results.", "values": {"sites": {"Sn": {"isomer_shift_mm_per_s": 1.88, "quadrupole_splitting_mm_per_s": 0.0, "Vzz_1e21_V_per_m2": 0.044, "asymmetry": 0.85, "Vzz_axis": "along ⟨100⟩", "contact_hyperfine_field_T": null}}}, "structure": {"cell": {"a": 10.196}, "sites": [["La", "24g", 0, 0.1913, 0.3103], ["Co", "12e", 0.1111, 0, 0.5], ["Sn", "2a", 0, 0, 0]], "relaxed_in": "r²SCAN", "starting_structure": "a calculated one from the Alexandria database"}, "ground_state": {"method": "r²SCAN", "program": "dft", "energy_above_hull_meV_per_atom": 59, "magnetic_order": "ferrimagnetic", "kind_of_order_is_decided_in_this_method": false}, "notes_on_the_results": {"notes": ["At Sn the calculation gives a contact hyperfine field of −2.0 T, counted as positive along the crystal's net spin moment.", "By Löwdin's projections, Sn's valence shell holds 1.48 s and 3.15 p electrons, of which the p orbital along the axis of Vzz holds 1.05 electrons, and the two across it 1.05 each on average. These counts move charge from anions to cations, so they compare only between sites with like neighbours, and to about 0.03 electron. In our tests an imbalance of under 0.2 electron followed the gradient poorly. In a few test crystals an s electron was worth about +3.6 mm/s of shift, and a p electron −0.4.", "The structure's symmetry would allow no gradient at Sn, but the magnetic order, or a distortion too slight to be shown, breaks that symmetry.", "The remaining notes are on the crystal's structure and ground state.", "The magnetic order is undecided, since the lowest states are too close to rank with confidence.", "A non-collinear magnetic order, of which none was calculated, is likely to be lower."]}, "run_times": {"this_property": ["r²SCAN single point with electric field gradients, 2 runs (19 atoms, spin-polarised): 2.0 min (6×6×6 k-mesh) and 3.4 min (8×8×8 k-mesh) on 16 vCPUs (AMD EPYC).", "r²SCAN single point (19 atoms, 6×6×6 k-mesh, spin-polarised): 2.6 min on 16 vCPUs (AMD EPYC).", "Together these used 2.1 vCPU-hours."]}}